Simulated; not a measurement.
{"formula": "TlGdS2", "space_group": "R-3m", "property": "electronic permittivity and Born charges", "method": {"name": "HSE06 perturbation theory, with the ions held, on the structure from r²SCAN+rVV10, in its magnetic order and averaged over that order's domains", "program": "dft", "known_error": "In our tests of HSE06 on 15 magnetic insulators, beside four in which it gave no value or didn't finish, the electronic permittivity was typically 6% from the measured one, and no crystal's mean error was much over 10%, except in two compounds of Eu, whose values were 20 and 51% too high."}, "notes": ["The indices and the reflectance, at normal incidence, hold well below the gap and above the vibrations, and the polarisability is by Clausius and Mossotti's relation. A single permittivity is a mean over directions, and the single index and the reflectance follow from the mean electronic permittivity. The principal indices are listed lowest first, and the birefringence is their spread.", "Tensors have x along a and y in the plane of a and b, and a Born tensor is that of the atom at its site's listed position, with a row for each direction of the field.", "The structure's stability wasn't tested in HSE06.", "The values leave out spin–orbit coupling.", "The remaining notes are on the crystal's structure and ground state.", "The gap in r²SCAN+rVV10 is typically 20 to 30% too narrow, by our tests.", "With spin–orbit coupling a gap in r²SCAN+rVV10 is usually too narrow, so it needn't be nearer the real one than the gap without.", "r²SCAN+rVV10 can choose the wrong magnetic order, or give one to a crystal that really has none."], "caution": "The crystal's structure or ground state is in some doubt; see the notes after the results.", "values": {"electronic_permittivity": 6.44, "refractive_index": 2.54, "principal_refractive_indices": [2.507, 2.507, 2.6], "birefringence": 0.093, "reflectance_below_the_gap": 0.189, "electronic_polarisability_Å3_per_formula_unit": 16.2, "electronic_permittivity_tensor": [[6.28, 0, 0], [0, 6.28, 0], [0, 0, 6.76]], "born_charges_e": [{"site": "Tl", "mean": 2.14, "tensor": [[1.67, 0, 0], [0, 1.67, 0], [0, 0, 3.06]]}, {"site": "Gd", "mean": 3.76, "tensor": [[4.2, 0, 0], [0, 4.2, 0], [0, 0, 2.87]]}, {"site": "S", "mean": -2.95, "tensor": [[-2.94, 0, 0], [0, -2.94, 0], [0, 0, -2.97]]}]}, "structure": {"cell": {"a": 4.039, "c": 22.327}, "sites": [["Tl", "3a", 0, 0, 0], ["Gd", "3b", 0, 0, 0.5], ["S", "6c", 0, 0, 0.2339]], "relaxed_in": "r²SCAN+rVV10", "starting_structure": "a calculated one from the Materials Project"}, "ground_state": {"method": "r²SCAN+rVV10", "program": "dft", "energy_above_hull_meV_per_atom": 0, "magnetic_order": "antiferromagnetic"}, "notes_on_the_results": {"notes": ["The remaining notes are on the crystal's structure and ground state.", "In rougher runs, whose k-points may differ, another magnetic order lies only 0.3 meV per Gd above the one that is given, and has a gap in r²SCAN+rVV10 that is about 0.4 eV wider."]}, "run_times": {"this_property": ["HSE06 single point (8 atoms, 25 k-points, spin-polarised): 17 s on 16 vCPUs (AMD EPYC).", "HSE06 DFPT permittivity and Born charges with their ground state (8 atoms, 25 k-points, 256-point k-mesh for the field's response in a reduced basis, 320-point k-mesh for the sum of the electric susceptibility, 3×3×3 k-mesh for the exact exchange in that response, spin-polarised): 72 min on 32 vCPUs (Intel Xeon).", "Together these used 38 vCPU-hours."]}}